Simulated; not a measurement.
{"material": "amorphous Y₀.₇La₀.₃O₀.₉₁N₀.₃₉ on GaN", "family": "amorphous insulators on GaN and silicon carbide", "design": {"channel": "GaN", "host": "Y", "guest": "La", "share": 0.3, "nitrogen": 0.3}, "what": "one periodic stack of amorphous Y₀.₇La₀.₃O₀.₉₁N₀.₃₉ and GaN(0001), with two interfaces", "formula": "Ga120La13Y30H18N139O45", "method": "Quenched from the melt with the learned potential PET-MAD, and partly relaxed in r²SCAN with the channel's inner planes held. The barriers use this stack's line-up, HSE06 edges for the channel, and dielectric-dependent PBE0 edges for the vibrating glass. The channel is two mirrored halves, whose backs are capped with hydrogen and face each other across a gap.", "check_against_measurements": {"summary": "Barriers for holes were compared with 18 photoemission values from three groups, mostly of simple oxides on GaN. A change of insulator within one group's values was 0.63 eV off, against 1.03 eV for predicting no change, but among the metal oxides alone it was hardly better than predicting no change. Barriers for electrons failed the same check (1.6 eV off, no better than no change), and oxynitrides, the interface's own dipole and the other properties are unchecked.", "properties": {"barrier for holes": {"bar": "missed, with an error in a change of 0.63 eV, where 0.5 was allowed and predicting no change gives 1.03", "least_change_taken_as_resolved": "0.65 eV"}}, "failed": {"barrier for electrons": "an error in a change of 1.63 eV, against a bar of 0.50 and 1.60 for predicting no change"}}, "known_limit": "Against 12 measured cases on GaN and SiC, ten of this method's conduction edges were within about 0.8 eV, as often high as low. MgO's was about 3 eV too low, and that of an oxide of Al and Ti 1.5 eV too high. So a change in the barrier for electrons between insulators was no better than predicting none.", "caveats": ["By our own rule, a cell is partly crystallised if its cations' strongest Bragg peak is over half a perfect crystal's. Glassy ones have 0.15 to 0.4 of it, and some lie between.", "The hybrid's gaps of these glasses can miss those of real films by about 2 eV either way. Silica's is 9.9 eV against a measured 8.9 (Afanas'ev and Stesmans, 2000), and MgO's barriers on GaN are 2.3 eV for holes and 0.1 for electrons, against a measured 1.2 and 2.8 (Supardan and colleagues, 2019)."], "quench_ps": 13.8, "partly_crystallised": false, "strongest_bragg_peak_of_the_cations": 0.409, "barriers_ev": {"electrons": 0.881, "holes": -0.67}, "r2scan_gap_at_one_k_point_ev": 1.303, "largest_force_left_ev_angstrom": 0.477, "structure_from_learned_potential": {"lattice_angstrom": [[9.567, 5.524, 0.0], [-9.567, 5.524, 0.0], [0.0, 0.0, 48.409]], "sites_fractional": [["Ga", 0.0011, 0.5003, 0.5716], ["Ga", 0.1603, 0.8214, 0.5793], ["Ga", 0.0124, 0.0067, 0.5808], ["Ga", 0.1612, 0.3442, 0.5787], ["Ga", 0.357, 0.6696, 0.5795], ["Ga", 0.3396, 0.1657, 0.5794], ["Ga", 0.4924, 0.4846, 0.5798], ["Ga", 0.6821, 0.8234, 0.5808], ["Ga", 0.4993, 0.9939, 0.5792], ["Ga", 0.6779, 0.3376, 0.5823], ["Ga", 0.8232, 0.682, 0.5786], ["Ga", 0.8233, 0.1506, 0.582], ["N", 0.1775, 0.6623, 0.5666], ["N", 0.3284, 0.9916, 0.5669], ["N", 0.1749, 0.1781, 0.5673], ["N", 0.3335, 0.4967, 0.5654], ["N", 0.5172, 0.8371, 0.5664], ["N", 0.5083, 0.3278, 0.5664], ["N", 0.6515, 0.6519, 0.5636], ["N", 0.8403, 0.997, 0.5671], ["N", 0.6667, 0.1655, 0.5679], ["N", 0.8381, 0.5125, 0.5675], ["N", 0.0022, 0.8358, 0.5662], ["N", 0.9863, 0.3248, 0.5661], ["Ga", 0.1705, 0.6685, 0.5251], ["Ga", 0.333, 0.9995, 0.5261], ["Ga", 0.168, 0.168, 0.5264], ["Ga", 0.3341, 0.4997, 0.5255], ["Ga", 0.5031, 0.8341, 0.526], ["Ga", 0.5013, 0.3331, 0.5262], ["Ga", 0.664, 0.6651, 0.5247], ["Ga", 0.8339, 0.9992, 0.5264], ["Ga", 0.667, 0.1669, 0.5268], ["Ga", 0.8309, 0.5013, 0.5255], ["Ga", 0.0004, 0.8342, 0.5258], ["Ga", 0.9981, 0.3295, 0.525], ["N", 0.0, 0.5, 0.5127], ["N", 0.1667, 0.8333, 0.5127], ["N", 0.0, 0.0, 0.5127], ["N", 0.1667, 0.3333, 0.5127], ["N", 0.3333, 0.6667, 0.5127], ["N", 0.3333, 0.1667, 0.5127], ["N", 0.5, 0.5, 0.5127], ["N", 0.6667, 0.8333, 0.5127], ["N", 0.5, 0.0, 0.5127], ["N", 0.6667, 0.3333, 0.5127], ["N", 0.8333, 0.6667, 0.5127], ["N", 0.8333, 0.1667, 0.5127], ["Ga", 0.0, 0.5, 0.4723], ["Ga", 0.1667, 0.8333, 0.4723], ["Ga", 0.0, 0.0, 0.4723], ["Ga", 0.1667, 0.3333, 0.4723], ["Ga", 0.3333, 0.6667, 0.4723], ["Ga", 0.3333, 0.1667, 0.4723], ["Ga", 0.5, 0.5, 0.4723], ["Ga", 0.6667, 0.8333, 0.4723], ["Ga", 0.5, 0.0, 0.4723], ["Ga", 0.6667, 0.3333, 0.4723], ["Ga", 0.8333, 0.6667, 0.4723], ["Ga", 0.8333, 0.1667, 0.4723], ["N", 0.1667, 0.6667, 0.4591], ["N", 0.3333, 1.0, 0.4591], ["N", 0.1667, 0.1667, 0.4591], ["N", 0.3333, 0.5, 0.4591], ["N", 0.5, 0.8333, 0.4591], ["N", 0.5, 0.3333, 0.4591], ["N", 0.6667, 0.6667, 0.4591], ["N", 0.8333, 1.0, 0.4591], ["N", 0.6667, 0.1667, 0.4591], ["N", 0.8333, 0.5, 0.4591], ["N", 0.0, 0.8333, 0.4591], ["N", 1.0, 0.3333, 0.4591], ["Ga", 0.1667, 0.6667, 0.4186], ["Ga", 0.3333, 1.0, 0.4186], ["Ga", 0.1667, 0.1667, 0.4186], ["Ga", 0.3333, 0.5, 0.4186], ["Ga", 0.5, 0.8333, 0.4186], ["Ga", 0.5, 0.3333, 0.4186], ["Ga", 0.6667, 0.6667, 0.4186], ["Ga", 0.8333, 1.0, 0.4186], ["Ga", 0.6667, 0.1667, 0.4186], ["Ga", 0.8333, 0.5, 0.4186], ["Ga", 0.0, 0.8333, 0.4186], ["Ga", 1.0, 0.3333, 0.4186], ["N", 0.0, 0.5, 0.4054], ["N", 0.1667, 0.8333, 0.4054], ["N", 0.0, 0.0, 0.4054], ["N", 0.1667, 0.3333, 0.4054], ["N", 0.3333, 0.6667, 0.4054], ["N", 0.3333, 0.1667, 0.4054], ["N", 0.5, 0.5, 0.4054], ["N", 0.6667, 0.8333, 0.4054], ["N", 0.5, 0.0, 0.4054], ["N", 0.6667, 0.3333, 0.4054], ["N", 0.8333, 0.6667, 0.4054], ["N", 0.8333, 0.1667, 0.4054], ["Ga", 0.0, 0.5, 0.365], ["Ga", 0.1667, 0.8333, 0.365], ["Ga", 0.0, 0.0, 0.365], ["Ga", 0.1667, 0.3333, 0.365], ["Ga", 0.3333, 0.6667, 0.365], ["Ga", 0.3333, 0.1667, 0.365], ["Ga", 0.5, 0.5, 0.365], ["Ga", 0.6667, 0.8333, 0.365], ["Ga", 0.5, 0.0, 0.365], ["Ga", 0.6667, 0.3333, 0.365], ["Ga", 0.8333, 0.6667, 0.365], ["Ga", 0.8333, 0.1667, 0.365], ["N", 0.1667, 0.6667, 0.3518], ["N", 0.3333, 1.0, 0.3518], ["N", 0.1667, 0.1667, 0.3518], ["N", 0.3333, 0.5, 0.3518], ["N", 0.5, 0.8333, 0.3518], ["N", 0.5, 0.3333, 0.3518], ["N", 0.6667, 0.6667, 0.3518], ["N", 0.8333, 1.0, 0.3518], ["N", 0.6667, 0.1667, 0.3518], ["N", 0.8333, 0.5, 0.3518], ["N", 0.0, 0.8333, 0.3518], ["N", 1.0, 0.3333, 0.3518], ["H", 0.3333, 1.0, 0.3307], ["H", 0.1667, 0.1667, 0.3307], ["H", 0.3333, 0.5, 0.3307], ["H", 0.5, 0.8333, 0.3307], ["H", 0.6667, 0.6667, 0.3307], ["H", 0.6667, 0.1667, 0.3307], ["H", 0.8333, 0.5, 0.3307], ["H", 0.0, 0.8333, 0.3307], ["H", 1.0, 0.3333, 0.3307], ["Ga", 0.9894, 0.4957, 0.0012], ["Ga", 0.1824, 0.8279, 0.0016], ["Ga", 0.0011, 0.0029, 0.9981], ["Ga", 0.1663, 0.3409, 0.9952], ["Ga", 0.3324, 0.6843, 0.0044], ["Ga", 0.3303, 0.1726, 0.9982], ["Ga", 0.5032, 0.5252, 0.9983], ["Ga", 0.6691, 0.8549, 0.0037], ["Ga", 0.5002, 0.984, 0.997], ["Ga", 0.6571, 0.3357, 0.9993], ["Ga", 0.8375, 0.6769, 0.9983], ["Ga", 0.8151, 0.1466, 0.0001], ["N", 0.1539, 0.6557, 0.0167], ["N", 0.3401, 0.0094, 0.0117], ["N", 0.1654, 0.1734, 0.0112], ["N", 0.3303, 0.5093, 0.0122], ["N", 0.4998, 0.8351, 0.0176], ["N", 0.4945, 0.3456, 0.011], ["N", 0.6735, 0.6827, 0.0125], ["N", 0.8446, 0.0045, 0.0162], ["N", 0.6584, 0.1688, 0.012], ["N", 0.8252, 0.5029, 0.0123], ["N", 0.0116, 0.8384, 0.0109], ["N", 0.9895, 0.3251, 0.0105], ["Ga", 0.1647, 0.6652, 0.0557], ["Ga", 0.3355, 0.0024, 0.0529], ["Ga", 0.1662, 0.1677, 0.0523], ["Ga", 0.3325, 0.5001, 0.0531], ["Ga", 0.5002, 0.8342, 0.0562], ["Ga", 0.4989, 0.3348, 0.0526], ["Ga", 0.6677, 0.6684, 0.0533], ["Ga", 0.8357, 0.0011, 0.0552], ["Ga", 0.6653, 0.1668, 0.0529], ["Ga", 0.8322, 0.5004, 0.0533], ["Ga", 0.0016, 0.8344, 0.0527], ["Ga", 0.9992, 0.3315, 0.0524], ["N", 0.0, 0.5, 0.0669], ["N", 0.1667, 0.8333, 0.0669], ["N", 0.0, 0.0, 0.0669], ["N", 0.1667, 0.3333, 0.0669], ["N", 0.3333, 0.6667, 0.0669], ["N", 0.3333, 0.1667, 0.0669], ["N", 0.5, 0.5, 0.0669], ["N", 0.6667, 0.8333, 0.0669], ["N", 0.5, 0.0, 0.0669], ["N", 0.6667, 0.3333, 0.0669], ["N", 0.8333, 0.6667, 0.0669], ["N", 0.8333, 0.1667, 0.0669], ["Ga", 0.0, 0.5, 0.1073], ["Ga", 0.1667, 0.8333, 0.1073], ["Ga", 0.0, 0.0, 0.1073], ["Ga", 0.1667, 0.3333, 0.1073], ["Ga", 0.3333, 0.6667, 0.1073], ["Ga", 0.3333, 0.1667, 0.1073], ["Ga", 0.5, 0.5, 0.1073], ["Ga", 0.6667, 0.8333, 0.1073], ["Ga", 0.5, 0.0, 0.1073], ["Ga", 0.6667, 0.3333, 0.1073], ["Ga", 0.8333, 0.6667, 0.1073], ["Ga", 0.8333, 0.1667, 0.1073], ["N", 0.1667, 0.6667, 0.1205], ["N", 0.3333, 1.0, 0.1205], ["N", 0.1667, 0.1667, 0.1205], ["N", 0.3333, 0.5, 0.1205], ["N", 0.5, 0.8333, 0.1205], ["N", 0.5, 0.3333, 0.1205], ["N", 0.6667, 0.6667, 0.1205], ["N", 0.8333, 1.0, 0.1205], ["N", 0.6667, 0.1667, 0.1205], ["N", 0.8333, 0.5, 0.1205], ["N", 0.0, 0.8333, 0.1205], ["N", 1.0, 0.3333, 0.1205], ["Ga", 0.1667, 0.6667, 0.161], ["Ga", 0.3333, 1.0, 0.161], ["Ga", 0.1667, 0.1667, 0.161], ["Ga", 0.3333, 0.5, 0.161], ["Ga", 0.5, 0.8333, 0.161], ["Ga", 0.5, 0.3333, 0.161], ["Ga", 0.6667, 0.6667, 0.161], ["Ga", 0.8333, 1.0, 0.161], ["Ga", 0.6667, 0.1667, 0.161], ["Ga", 0.8333, 0.5, 0.161], ["Ga", 0.0, 0.8333, 0.161], ["Ga", 1.0, 0.3333, 0.161], ["N", 0.0, 0.5, 0.1742], ["N", 0.1667, 0.8333, 0.1742], ["N", 0.0, 0.0, 0.1742], ["N", 0.1667, 0.3333, 0.1742], ["N", 0.3333, 0.6667, 0.1742], ["N", 0.3333, 0.1667, 0.1742], ["N", 0.5, 0.5, 0.1742], ["N", 0.6667, 0.8333, 0.1742], ["N", 0.5, 0.0, 0.1742], ["N", 0.6667, 0.3333, 0.1742], ["N", 0.8333, 0.6667, 0.1742], ["N", 0.8333, 0.1667, 0.1742], ["Ga", 0.0, 0.5, 0.2146], ["Ga", 0.1667, 0.8333, 0.2146], ["Ga", 0.0, 0.0, 0.2146], ["Ga", 0.1667, 0.3333, 0.2146], ["Ga", 0.3333, 0.6667, 0.2146], ["Ga", 0.3333, 0.1667, 0.2146], ["Ga", 0.5, 0.5, 0.2146], ["Ga", 0.6667, 0.8333, 0.2146], ["Ga", 0.5, 0.0, 0.2146], ["Ga", 0.6667, 0.3333, 0.2146], ["Ga", 0.8333, 0.6667, 0.2146], ["Ga", 0.8333, 0.1667, 0.2146], ["N", 0.1667, 0.6667, 0.2278], ["N", 0.3333, 1.0, 0.2278], ["N", 0.1667, 0.1667, 0.2278], ["N", 0.3333, 0.5, 0.2278], ["N", 0.5, 0.8333, 0.2278], ["N", 0.5, 0.3333, 0.2278], ["N", 0.6667, 0.6667, 0.2278], ["N", 0.8333, 1.0, 0.2278], ["N", 0.6667, 0.1667, 0.2278], ["N", 0.8333, 0.5, 0.2278], ["N", 0.0, 0.8333, 0.2278], ["N", 1.0, 0.3333, 0.2278], ["H", 0.3333, 1.0, 0.2489], ["H", 0.1667, 0.1667, 0.2489], ["H", 0.3333, 0.5, 0.2489], ["H", 0.5, 0.8333, 0.2489], ["H", 0.6667, 0.6667, 0.2489], ["H", 0.6667, 0.1667, 0.2489], ["H", 0.8333, 0.5, 0.2489], ["H", 0.0, 0.8333, 0.2489], ["H", 1.0, 0.3333, 0.2489], ["Y", 0.2096, 0.5865, 0.9498], ["La", 0.2593, 0.9454, 0.9397], ["O", 0.2714, 0.1014, 0.8377], ["La", 0.6694, 0.1329, 0.934], ["N", 0.4866, 0.1025, 0.669], ["O", 0.5235, 0.5769, 0.9605], ["O", 0.8991, 0.0665, 0.8282], ["La", 0.9711, 0.444, 0.8193], ["N", 0.5314, 0.918, 0.7956], ["O", 0.8156, 0.3429, 0.9113], ["Y", 0.5416, 0.3155, 0.6478], ["N", 0.5495, 0.5625, 0.8275], ["O", 0.8463, 0.8574, 0.7903], ["N", 0.6741, 0.9828, 0.9722], ["N", 0.3785, 0.8785, 0.8511], ["O", 0.1295, 0.7678, 0.6166], ["O", 0.4624, 0.4437, 0.6174], ["Y", 0.8422, 0.1093, 0.8677], ["N", 0.4882, 0.2538, 0.7848], ["Y", 0.1761, 0.6093, 0.7042], ["La", 0.9302, 0.3094, 0.6491], ["La", 0.6026, 0.7902, 0.719], ["O", 0.9598, 0.8069, 0.6684], ["N", 0.0331, 0.6938, 0.7241], ["O", 0.1438, 0.9345, 0.7759], ["Y", 0.7676, 0.0165, 0.7856], ["N", 0.3592, 0.3852, 0.7421], ["Y", 0.5262, 0.5116, 0.8747], ["Y", 0.3423, 0.1425, 0.8806], ["O", 0.0316, 0.2565, 0.8888], ["La", 0.7375, 0.8302, 0.9424], ["La", 0.4062, 0.6959, 0.8253], ["O", 0.4083, 0.677, 0.6166], ["Y", 0.5846, 0.1448, 0.7116], ["O", 0.0036, 0.5287, 0.9629], ["Y", 0.062, 0.0167, 0.8147], ["La", 0.1655, 0.9181, 0.701], ["N", 0.0631, 0.3765, 0.7246], ["O", 0.991, 0.8237, 0.8376], ["O", 0.361, 0.7272, 0.7296], ["O", 0.3575, 0.3017, 0.669], ["N", 0.1914, 0.3749, 0.9562], ["Y", 0.8911, 0.9445, 0.6483], ["Y", 0.2207, 0.6283, 0.6396], ["O", 0.7542, 0.2277, 0.846], ["O", 0.2158, 0.5872, 0.7889], ["Y", 0.8964, 0.6394, 0.6364], ["O", 0.4703, 0.9618, 0.6165], ["N", 0.7265, 0.6725, 0.7328], ["Y", 0.4586, 0.8501, 0.8913], ["Y", 0.731, 0.3735, 0.8739], ["O", 0.3537, 0.1644, 0.618], ["Y", 0.8106, 0.601, 0.7002], ["N", 0.3146, 0.8031, 0.9724], ["O", 0.9949, 0.5382, 0.6577], ["N", 0.4523, 0.0475, 0.9118], ["Y", 0.2213, 0.2573, 0.6345], ["Y", 0.9306, 0.7696, 0.7598], ["Y", 0.1818, 0.3942, 0.7669], ["O", 0.3158, 0.168, 0.9586], ["La", 0.1052, 0.1836, 0.9289], ["O", 0.7732, 0.1697, 0.6823], ["Y", 0.6186, 0.0077, 0.6514], ["O", 0.3638, 0.022, 0.732], ["O", 0.1183, 0.1002, 0.72], ["O", 0.6448, 0.3403, 0.9602], ["O", 0.928, 0.2883, 0.7832], ["Y", 0.2849, 0.1492, 0.7578], ["Y", 0.7894, 0.6622, 0.8202], ["Y", 0.4657, 0.3819, 0.9399], ["O", 0.8597, 0.5748, 0.7849], ["O", 0.7997, 0.1088, 0.6203], ["O", 0.6908, 0.5431, 0.6603], ["Y", 0.5815, 0.4483, 0.7529], ["N", 0.6649, 0.844, 0.6683], ["N", 0.6971, 0.9599, 0.9041], ["O", 0.8712, 0.5452, 0.8481], ["O", 0.0584, 0.0432, 0.6178], ["O", 0.9638, 0.9965, 0.9599], ["O", 0.6657, 0.5023, 0.907], ["O", 0.156, 0.951, 0.8985], ["Y", 0.403, 0.321, 0.8176], ["O", 0.2294, 0.6648, 0.9083], ["N", 0.3397, 0.3394, 0.8988], ["O", 0.7303, 0.3722, 0.6193], ["La", 0.5112, 0.0859, 0.823], ["O", 0.0345, 0.1736, 0.6672], ["Y", 0.2082, 0.4751, 0.8849], ["Y", 0.2468, 0.3349, 0.7017], ["La", 0.8892, 0.4191, 0.7489], ["O", 0.4295, 0.6417, 0.8751], ["O", 0.8356, 0.6901, 0.9599], ["La", 0.3213, 0.8346, 0.7648], ["Y", 0.3105, 0.9684, 0.6386], ["O", 0.1554, 0.5496, 0.8486], ["O", 0.1971, 0.2333, 0.7925], ["O", 0.5261, 0.3074, 0.8563], ["O", 0.2504, 0.7912, 0.6709], ["O", 0.2514, 0.5127, 0.6729], ["N", 0.7732, 0.7569, 0.613], ["La", 0.1293, 0.7782, 0.8637], ["Y", 0.921, 0.1407, 0.7119], ["N", 0.7299, 0.0213, 0.7376], ["Y", 0.8225, 0.5077, 0.9394], ["Y", 0.5704, 0.6453, 0.6412], ["N", 0.6954, 0.3765, 0.7223], ["O", 0.136, 0.3855, 0.616]]}, "structure_after_r2scan": {"lattice_angstrom": [[9.567, 5.524, 0.0], [-9.567, 5.524, 0.0], [0.0, 0.0, 48.409]], "sites_fractional": [["Ga", 0.0026, 0.5001, 0.5724], ["Ga", 0.1615, 0.8201, 0.5798], ["Ga", 0.0129, 0.0058, 0.5812], ["Ga", 0.1621, 0.3434, 0.5785], ["Ga", 0.3578, 0.6687, 0.5799], ["Ga", 0.341, 0.1639, 0.5797], ["Ga", 0.4929, 0.4838, 0.5798], ["Ga", 0.6832, 0.8228, 0.581], ["Ga", 0.5005, 0.9934, 0.5796], ["Ga", 0.6793, 0.3386, 0.582], ["Ga", 0.8247, 0.6814, 0.5789], ["Ga", 0.8258, 0.1528, 0.5823], ["N", 0.1789, 0.6619, 0.5665], ["N", 0.3296, 0.9905, 0.5669], ["N", 0.1764, 0.1774, 0.5673], ["N", 0.3345, 0.4965, 0.5653], ["N", 0.5176, 0.8364, 0.5665], ["N", 0.5086, 0.3269, 0.5663], ["N", 0.6527, 0.6517, 0.5637], ["N", 0.841, 0.9973, 0.5673], ["N", 0.6677, 0.1655, 0.5679], ["N", 0.8399, 0.5129, 0.5671], ["N", 0.0038, 0.8355, 0.5663], ["N", 0.9876, 0.3249, 0.5658], ["Ga", 0.1706, 0.6682, 0.5255], ["Ga", 0.333, 0.9992, 0.5264], ["Ga", 0.1683, 0.1681, 0.5267], ["Ga", 0.3343, 0.4999, 0.5257], ["Ga", 0.5034, 0.8341, 0.5264], ["Ga", 0.5013, 0.3329, 0.5264], ["Ga", 0.664, 0.665, 0.5248], ["Ga", 0.834, 0.9993, 0.5268], ["Ga", 0.667, 0.1668, 0.5271], ["Ga", 0.8316, 0.5017, 0.5258], ["Ga", 0.0006, 0.8343, 0.5262], ["Ga", 0.9979, 0.3298, 0.5252], ["N", 0.0, 0.5, 0.5127], ["N", 0.1667, 0.8333, 0.5127], ["N", 0.0, 0.0, 0.5127], ["N", 0.1667, 0.3333, 0.5127], ["N", 0.3333, 0.6667, 0.5127], ["N", 0.3333, 0.1667, 0.5127], ["N", 0.5, 0.5, 0.5127], ["N", 0.6667, 0.8333, 0.5127], ["N", 0.5, 0.0, 0.5127], ["N", 0.6667, 0.3333, 0.5127], ["N", 0.8333, 0.6667, 0.5127], ["N", 0.8333, 0.1667, 0.5127], ["Ga", 0.0, 0.5, 0.4723], ["Ga", 0.1667, 0.8333, 0.4723], ["Ga", 0.0, 0.0, 0.4723], ["Ga", 0.1667, 0.3333, 0.4723], ["Ga", 0.3333, 0.6667, 0.4723], ["Ga", 0.3333, 0.1667, 0.4723], ["Ga", 0.5, 0.5, 0.4723], ["Ga", 0.6667, 0.8333, 0.4723], ["Ga", 0.5, 0.0, 0.4723], ["Ga", 0.6667, 0.3333, 0.4723], ["Ga", 0.8333, 0.6667, 0.4723], ["Ga", 0.8333, 0.1667, 0.4723], ["N", 0.1667, 0.6667, 0.4591], ["N", 0.3333, 1.0, 0.4591], ["N", 0.1667, 0.1667, 0.4591], ["N", 0.3333, 0.5, 0.4591], ["N", 0.5, 0.8333, 0.4591], ["N", 0.5, 0.3333, 0.4591], ["N", 0.6667, 0.6667, 0.4591], ["N", 0.8333, 1.0, 0.4591], ["N", 0.6667, 0.1667, 0.4591], ["N", 0.8333, 0.5, 0.4591], ["N", 0.0, 0.8333, 0.4591], ["N", 1.0, 0.3333, 0.4591], ["Ga", 0.1667, 0.6667, 0.4186], ["Ga", 0.3333, 1.0, 0.4186], ["Ga", 0.1667, 0.1667, 0.4186], ["Ga", 0.3333, 0.5, 0.4186], ["Ga", 0.5, 0.8333, 0.4186], ["Ga", 0.5, 0.3333, 0.4186], ["Ga", 0.6667, 0.6667, 0.4186], ["Ga", 0.8333, 1.0, 0.4186], ["Ga", 0.6667, 0.1667, 0.4186], ["Ga", 0.8333, 0.5, 0.4186], ["Ga", 0.0, 0.8333, 0.4186], ["Ga", 1.0, 0.3333, 0.4186], ["N", 0.0, 0.5, 0.4054], ["N", 0.1667, 0.8333, 0.4054], ["N", 0.0, 0.0, 0.4054], ["N", 0.1667, 0.3333, 0.4054], ["N", 0.3333, 0.6667, 0.4054], ["N", 0.3333, 0.1667, 0.4054], ["N", 0.5, 0.5, 0.4054], ["N", 0.6667, 0.8333, 0.4054], ["N", 0.5, 0.0, 0.4054], ["N", 0.6667, 0.3333, 0.4054], ["N", 0.8333, 0.6667, 0.4054], ["N", 0.8333, 0.1667, 0.4054], ["Ga", 0.0, 0.5, 0.365], ["Ga", 0.1667, 0.8333, 0.365], ["Ga", 0.0, 0.0, 0.365], ["Ga", 0.1667, 0.3333, 0.365], ["Ga", 0.3333, 0.6667, 0.365], ["Ga", 0.3333, 0.1667, 0.365], ["Ga", 0.5, 0.5, 0.365], ["Ga", 0.6667, 0.8333, 0.365], ["Ga", 0.5, 0.0, 0.365], ["Ga", 0.6667, 0.3333, 0.365], ["Ga", 0.8333, 0.6667, 0.365], ["Ga", 0.8333, 0.1667, 0.365], ["N", 0.1667, 0.6667, 0.3518], ["N", 0.3333, 1.0, 0.3518], ["N", 0.1667, 0.1667, 0.3518], ["N", 0.3333, 0.5, 0.3518], ["N", 0.5, 0.8333, 0.3518], ["N", 0.5, 0.3333, 0.3518], ["N", 0.6667, 0.6667, 0.3518], ["N", 0.8333, 1.0, 0.3518], ["N", 0.6667, 0.1667, 0.3518], ["N", 0.8333, 0.5, 0.3518], ["N", 0.0, 0.8333, 0.3518], ["N", 1.0, 0.3333, 0.3518], ["H", 0.3333, 1.0, 0.3307], ["H", 0.1667, 0.1667, 0.3307], ["H", 0.3333, 0.5, 0.3307], ["H", 0.5, 0.8333, 0.3307], ["H", 0.6667, 0.6667, 0.3307], ["H", 0.6667, 0.1667, 0.3307], ["H", 0.8333, 0.5, 0.3307], ["H", 0.0, 0.8333, 0.3307], ["H", 1.0, 0.3333, 0.3307], ["Ga", 0.9861, 0.4928, 0.0017], ["Ga", 0.1798, 0.8225, 0.001], ["Ga", 0.9972, 0.9993, 0.9986], ["Ga", 0.1647, 0.3384, 0.9953], ["Ga", 0.3268, 0.6801, 0.0025], ["Ga", 0.3275, 0.1685, 0.9985], ["Ga", 0.5009, 0.5215, 0.9985], ["Ga", 0.6659, 0.8537, 0.0037], ["Ga", 0.5086, 0.9913, 0.9982], ["Ga", 0.6551, 0.334, 0.9997], ["Ga", 0.8363, 0.6747, 0.9984], ["Ga", 0.8147, 0.1469, 0.0002], ["N", 0.151, 0.6521, 0.017], ["N", 0.34, 0.005, 0.0112], ["N", 0.1629, 0.1698, 0.0115], ["N", 0.329, 0.508, 0.012], ["N", 0.4939, 0.8313, 0.017], ["N", 0.4917, 0.3425, 0.0114], ["N", 0.6716, 0.6816, 0.0124], ["N", 0.8413, 0.0022, 0.0163], ["N", 0.6609, 0.1717, 0.0133], ["N", 0.8225, 0.5013, 0.0128], ["N", 0.0107, 0.8362, 0.0111], ["N", 0.9888, 0.3237, 0.011], ["Ga", 0.1648, 0.6649, 0.0556], ["Ga", 0.3354, 0.0016, 0.0526], ["Ga", 0.1656, 0.1674, 0.0523], ["Ga", 0.3322, 0.5005, 0.0527], ["Ga", 0.4991, 0.8333, 0.0557], ["Ga", 0.4985, 0.3346, 0.0526], ["Ga", 0.6675, 0.6684, 0.0531], ["Ga", 0.8354, 0.001, 0.0552], ["Ga", 0.6659, 0.1674, 0.0534], ["Ga", 0.8318, 0.5003, 0.0533], ["Ga", 0.0016, 0.834, 0.0525], ["Ga", 0.9991, 0.3313, 0.0523], ["N", 0.0, 0.5, 0.0669], ["N", 0.1667, 0.8333, 0.0669], ["N", 0.0, 0.0, 0.0669], ["N", 0.1667, 0.3333, 0.0669], ["N", 0.3333, 0.6667, 0.0669], ["N", 0.3333, 0.1667, 0.0669], ["N", 0.5, 0.5, 0.0669], ["N", 0.6667, 0.8333, 0.0669], ["N", 0.5, 0.0, 0.0669], ["N", 0.6667, 0.3333, 0.0669], ["N", 0.8333, 0.6667, 0.0669], ["N", 0.8333, 0.1667, 0.0669], ["Ga", 0.0, 0.5, 0.1073], ["Ga", 0.1667, 0.8333, 0.1073], ["Ga", 0.0, 0.0, 0.1073], ["Ga", 0.1667, 0.3333, 0.1073], ["Ga", 0.3333, 0.6667, 0.1073], ["Ga", 0.3333, 0.1667, 0.1073], ["Ga", 0.5, 0.5, 0.1073], ["Ga", 0.6667, 0.8333, 0.1073], ["Ga", 0.5, 0.0, 0.1073], ["Ga", 0.6667, 0.3333, 0.1073], ["Ga", 0.8333, 0.6667, 0.1073], ["Ga", 0.8333, 0.1667, 0.1073], ["N", 0.1667, 0.6667, 0.1205], ["N", 0.3333, 1.0, 0.1205], ["N", 0.1667, 0.1667, 0.1205], ["N", 0.3333, 0.5, 0.1205], ["N", 0.5, 0.8333, 0.1205], ["N", 0.5, 0.3333, 0.1205], ["N", 0.6667, 0.6667, 0.1205], ["N", 0.8333, 1.0, 0.1205], ["N", 0.6667, 0.1667, 0.1205], ["N", 0.8333, 0.5, 0.1205], ["N", 0.0, 0.8333, 0.1205], ["N", 1.0, 0.3333, 0.1205], ["Ga", 0.1667, 0.6667, 0.161], ["Ga", 0.3333, 1.0, 0.161], ["Ga", 0.1667, 0.1667, 0.161], ["Ga", 0.3333, 0.5, 0.161], ["Ga", 0.5, 0.8333, 0.161], ["Ga", 0.5, 0.3333, 0.161], ["Ga", 0.6667, 0.6667, 0.161], ["Ga", 0.8333, 1.0, 0.161], ["Ga", 0.6667, 0.1667, 0.161], ["Ga", 0.8333, 0.5, 0.161], ["Ga", 0.0, 0.8333, 0.161], ["Ga", 1.0, 0.3333, 0.161], ["N", 0.0, 0.5, 0.1742], ["N", 0.1667, 0.8333, 0.1742], ["N", 0.0, 0.0, 0.1742], ["N", 0.1667, 0.3333, 0.1742], ["N", 0.3333, 0.6667, 0.1742], ["N", 0.3333, 0.1667, 0.1742], ["N", 0.5, 0.5, 0.1742], ["N", 0.6667, 0.8333, 0.1742], ["N", 0.5, 0.0, 0.1742], ["N", 0.6667, 0.3333, 0.1742], ["N", 0.8333, 0.6667, 0.1742], ["N", 0.8333, 0.1667, 0.1742], ["Ga", 0.0, 0.5, 0.2146], ["Ga", 0.1667, 0.8333, 0.2146], ["Ga", 0.0, 0.0, 0.2146], ["Ga", 0.1667, 0.3333, 0.2146], ["Ga", 0.3333, 0.6667, 0.2146], ["Ga", 0.3333, 0.1667, 0.2146], ["Ga", 0.5, 0.5, 0.2146], ["Ga", 0.6667, 0.8333, 0.2146], ["Ga", 0.5, 0.0, 0.2146], ["Ga", 0.6667, 0.3333, 0.2146], ["Ga", 0.8333, 0.6667, 0.2146], ["Ga", 0.8333, 0.1667, 0.2146], ["N", 0.1667, 0.6667, 0.2278], ["N", 0.3333, 1.0, 0.2278], ["N", 0.1667, 0.1667, 0.2278], ["N", 0.3333, 0.5, 0.2278], ["N", 0.5, 0.8333, 0.2278], ["N", 0.5, 0.3333, 0.2278], ["N", 0.6667, 0.6667, 0.2278], ["N", 0.8333, 1.0, 0.2278], ["N", 0.6667, 0.1667, 0.2278], ["N", 0.8333, 0.5, 0.2278], ["N", 0.0, 0.8333, 0.2278], ["N", 1.0, 0.3333, 0.2278], ["H", 0.3333, 1.0, 0.2489], ["H", 0.1667, 0.1667, 0.2489], ["H", 0.3333, 0.5, 0.2489], ["H", 0.5, 0.8333, 0.2489], ["H", 0.6667, 0.6667, 0.2489], ["H", 0.6667, 0.1667, 0.2489], ["H", 0.8333, 0.5, 0.2489], ["H", 0.0, 0.8333, 0.2489], ["H", 1.0, 0.3333, 0.2489], ["Y", 0.186, 0.57, 0.9476], ["La", 0.2529, 0.9377, 0.9396], ["O", 0.2625, 0.0923, 0.8376], ["La", 0.6622, 0.1214, 0.9323], ["N", 0.4946, 0.1033, 0.669], ["O", 0.5218, 0.5678, 0.9606], ["O", 0.9188, 0.0956, 0.8299], ["La", 0.9657, 0.3356, 0.8258], ["N", 0.5201, 0.9064, 0.796], ["O", 0.8071, 0.3376, 0.9111], ["Y", 0.545, 0.3141, 0.6477], ["N", 0.5547, 0.5557, 0.8282], ["O", 0.8448, 0.8631, 0.7905], ["N", 0.6688, 0.9877, 0.9734], ["N", 0.3559, 0.8549, 0.8519], ["O", 0.1308, 0.7625, 0.6167], ["O", 0.4629, 0.4412, 0.617], ["Y", 0.8313, 0.0769, 0.8708], ["N", 0.4834, 0.2494, 0.7859], ["Y", 0.1642, 0.5926, 0.7048], ["La", 0.9446, 0.3092, 0.6517], ["La", 0.5948, 0.7759, 0.7165], ["O", 0.9652, 0.8029, 0.6678], ["N", 0.0385, 0.6942, 0.7248], ["O", 0.1375, 0.936, 0.7765], ["Y", 0.7472, 0.0049, 0.7827], ["N", 0.3728, 0.3836, 0.7397], ["Y", 0.526, 0.5037, 0.8747], ["Y", 0.3352, 0.1313, 0.8805], ["O", 0.0157, 0.2365, 0.8912], ["La", 0.7263, 0.812, 0.9421], ["La", 0.4018, 0.6763, 0.8256], ["O", 0.4095, 0.6736, 0.6166], ["Y", 0.5929, 0.1422, 0.7123], ["O", 0.9863, 0.5118, 0.9634], ["Y", 0.0576, 0.0154, 0.8134], ["La", 0.1684, 0.911, 0.7023], ["N", 0.0645, 0.369, 0.7271], ["O", 0.9716, 0.8236, 0.8392], ["O", 0.3505, 0.698, 0.7299], ["O", 0.3619, 0.3001, 0.6683], ["N", 0.1833, 0.3668, 0.9564], ["Y", 0.8961, 0.9396, 0.6494], ["Y", 0.2239, 0.6273, 0.6403], ["O", 0.7412, 0.1957, 0.8518], ["O", 0.2383, 0.5958, 0.7872], ["Y", 0.8979, 0.6339, 0.6366], ["O", 0.4737, 0.9618, 0.6168], ["N", 0.7267, 0.6717, 0.73], ["Y", 0.4367, 0.8277, 0.8916], ["Y", 0.734, 0.3689, 0.8724], ["O", 0.3548, 0.1596, 0.618], ["Y", 0.8152, 0.591, 0.7004], ["N", 0.2925, 0.7811, 0.9708], ["O", 0.9947, 0.5357, 0.6592], ["N", 0.442, 0.0348, 0.9119], ["Y", 0.2254, 0.2566, 0.6342], ["Y", 0.9225, 0.7782, 0.7579], ["Y", 0.2212, 0.4171, 0.7636], ["O", 0.3097, 0.1615, 0.9593], ["La", 0.0979, 0.1695, 0.9304], ["O", 0.7797, 0.1656, 0.6828], ["Y", 0.627, 0.0115, 0.6511], ["O", 0.3686, 0.0206, 0.732], ["O", 0.1146, 0.0932, 0.7207], ["O", 0.6366, 0.3307, 0.9607], ["O", 0.8563, 0.2413, 0.785], ["Y", 0.289, 0.1466, 0.7581], ["Y", 0.789, 0.65, 0.8192], ["Y", 0.4586, 0.3715, 0.9398], ["O", 0.8223, 0.5759, 0.7795], ["O", 0.8064, 0.118, 0.6204], ["O", 0.6932, 0.5399, 0.6604], ["Y", 0.5943, 0.4489, 0.754], ["N", 0.6678, 0.8419, 0.6667], ["N", 0.6836, 0.9371, 0.906], ["O", 0.8884, 0.5306, 0.8461], ["O", 0.0588, 0.0424, 0.6178], ["O", 0.953, 0.9875, 0.9609], ["O", 0.6647, 0.5013, 0.907], ["O", 0.1444, 0.9419, 0.8991], ["Y", 0.3985, 0.3139, 0.8182], ["O", 0.2098, 0.6442, 0.9058], ["N", 0.334, 0.3268, 0.8995], ["O", 0.7338, 0.3799, 0.6186], ["La", 0.4985, 0.0673, 0.8239], ["O", 0.0419, 0.1681, 0.6682], ["Y", 0.2105, 0.4481, 0.8857], ["Y", 0.2442, 0.3209, 0.701], ["La", 0.8899, 0.4181, 0.7547], ["O", 0.4283, 0.6302, 0.878], ["O", 0.8339, 0.6833, 0.9602], ["La", 0.3218, 0.8233, 0.7647], ["Y", 0.3161, 0.9667, 0.6402], ["O", 0.1852, 0.4646, 0.8433], ["O", 0.198, 0.2402, 0.7913], ["O", 0.522, 0.2965, 0.8576], ["O", 0.2589, 0.7861, 0.671], ["O", 0.2318, 0.4914, 0.6721], ["N", 0.7763, 0.7552, 0.6128], ["La", 0.1091, 0.7699, 0.8631], ["Y", 0.9208, 0.1344, 0.7136], ["N", 0.7187, 0.0057, 0.7359], ["Y", 0.8111, 0.497, 0.9391], ["Y", 0.5774, 0.6439, 0.6409], ["N", 0.7086, 0.3737, 0.7243], ["O", 0.1373, 0.3824, 0.6154]]}, "definitions": "The barrier for holes is the channel's valence edge less the insulator's, and that for electrons is the insulator's conduction edge less the channel's. By our own rule, the glass's valence edge passes over one filled level for every 20 anions, which in oxides usually puts it 0.2 to 0.7 eV under the highest, and with nitrogen can put it further. Its conduction edge passes over up to as many empty levels that are spread over fewer than ten atoms.", "run_times": ["r²SCAN and HSE06 on the channel's crystal (4 atoms): 11 s on 16 vCPUs (Intel Xeon).", "melt, quench and vibrations of the glass with PET-MAD, 6 runs (99 atoms): 1,028 to 2,848 s each on 4 vCPUs (AMD EPYC, Intel Xeon).", "r²SCAN relaxation of the glass in the DFT code, 6 runs (99 atoms): 327 to 787 s each on 16 vCPUs (AMD EPYC, Intel Xeon).", "levels of the glass in the DFT code, once with HSE06 and twice with dielectric-dependent PBE0, 6 runs (99 atoms): 274 to 554 s each on 16 vCPUs (AMD EPYC, Intel Xeon).", "melt and quench of the insulator on the channel with PET-MAD, 10 runs (275 atoms): 1,090 to 7,419 s each on 16 vCPUs (AMD EPYC).", "r²SCAN relaxation of the stack in the DFT code, 10 runs (365 atoms): 474 to 1,886 s each on 16 vCPUs (AMD EPYC, Intel Xeon)."]}